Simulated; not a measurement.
{"formula": "Mg3Nb6O11", "space_group": "P-3m1", "property": "point defect", "of": {"defect": "Mg vacancy", "site": ["Mg", "1a", 0, 0, 0]}, "method": {"name": "r²SCAN supercell at one k-point, searched from several starting structures in PBEsol, corrected for its size, and set against HSE06's band edges", "program": "VASP 6.6.1, with our DFT code for the band edges and the permittivity, and pydefect 0.10.1 for the correction", "known_error": "This sort of defect wasn't checked systematically, but donors' levels deeper than 0.1 eV were 0.4 eV from measured ones on average, and anion vacancies' 0.6 eV; formation energies were 0.5 eV off for Schottky and Frenkel pairs, nearly all in halides, and a like calculation of neutral oxygen vacancies was 0.8 eV off."}, "notes": ["Two or more of the vacancy's holes can bond the anions around it in many ways, and the search began from few of those. In our tests on cations' vacancies a wider one lowered some states by over 1 eV, and changed the stable charges of 25 of 38, mostly by adding a positive one low in the gap. So at the charges that hold that many holes the energy may be too high, and a stable charge or a level may be missing or wrong. Whether a charge more positive than −1 is stable isn't known, since that turns on an energy that this method can't give.", "O₂ is taken as no richer than at 1000 K and 1 bar, and all else is at 0 K."], "caution": "Some of these results are doubtful; see the notes after them.", "structure": {"cell": {"a": 6.049, "c": 7.467}, "sites": [["Mg", "1a", 0, 0, 0], ["Mg", "2d", "1/3", "2/3", 0.0765], ["Nb", "6i", 0.1544, 0.8456, 0.653], ["O", "2d", "1/3", "2/3", 0.8123], ["O", "3f", 0.5, 0, 0.5], ["O", "6i", 0.1559, 0.8441, 0.1733]], "relaxed_in": "r²SCAN", "starting_structure": "a measured one from the Crystallography Open Database"}, "values": {"host_band_gap_eV": 1.23, "stable_charges": [-1, -2], "further_charges_may_be_stable": true, "transition_levels": [{"charges": "-1/-2", "above_valence_band_eV": null, "below_conduction_band_eV": null}], "formation_energy_with_fermi_level_at_valence_band_top_eV": {"-1": null, "-2": 2.64}, "formation_energy_with_fermi_level_in_mid_gap_eV": 1.41, "growth_for_these_energies": {"favours_the_defect": "most", "chemical_potentials_from_elements_at_0_K_eV": {"Mg": -2.21}, "in_equilibrium_with": ["solid MgNb₂O₄ from our own calculations", "solid NbO from the Materials Project"]}, "opposite_growth": {"chemical_potentials_from_elements_at_0_K_eV": {"Mg": -1.47}, "in_equilibrium_with": ["elemental Nb", "solid MgO from the Materials Project"], "adds_to_formation_energy_eV": 0.75}}, "ground_state": {"method": "r²SCAN", "program": "our DFT code", "energy_above_hull_meV_per_atom": 0, "magnetic_order": "none"}, "notes_on_the_results": {"notes": ["Charges from +2 to −2 were calculated, in a supercell of 60 atoms whose images lie 9.6 Å apart. There, at one mean-value k-point, away from Γ, VASP relaxed 15 defect structures with PBEsol, and then, with r²SCAN, the best at each charge that the defect held. A relaxation stops, often at its first step in the second functional, once it is predicted to gain under 4 meV more in the first or 8 meV in the second, and that gain is counted. One that runs out of steps may have up to 50 meV left. The size correction (after Kumagai and Oba) uses a static permittivity of 10.3 to 14.3 by axis. Of two sites it is on the one that is lowest at a charge of 0, by 0.88 eV in PBEsol. Its other charges were started only there, and on another site its levels may differ.", "Aligned by the mean electrostatic potential, HSE06's valence-band top lies 0.40 eV below r²SCAN's, and its conduction-band bottom 0.34 eV above r²SCAN's, whose gap is 0.50 eV with the supercell's settings. Unless it is said below, a deep level stays put while those edges move, so its depth changes by that edge's shift.", "The level (−1/−2) isn't settled: at a charge of −1, its hole might trap itself in so polar a crystal, and no distortion that would trap it was calculated. At a charge of 0 the hole has a wide orbital made of the band's own states, so that hole's energy is counted from the valence-band top, and moves with it from r²SCAN to HSE06.", "At a charge of 0, its 6 nearest O (at first 2.08 Å away) move about 0.15 Å outwards. At a charge of −2, its 6 nearest O (at first 2.08 Å away) move about 0.15 Å outwards.", "These further numbers aren't settled. A state at a charge of −1 isn't counted, since a carrier might trap itself more deeply. If it is counted, then by r²SCAN's own states, at +1, 0, −1 and −2, (−1/−2) lies 0.36 eV above the valence-band top. A carrier in a wide orbital is counted from its band edge there, and moves with it from r²SCAN to HSE06. The energy of so spread a hole depends on the cell. At its one k-point, the perfect crystal's highest filled level lies 0.19 eV below the valence-band top.", "These numbers aren't settled, and are only for information. With the Fermi level at the valence-band top, the formation energy came out at 2.62 eV at a charge of +1, 2.32 eV at 0 and 2.39 eV or less at −1. A bound isn't a run's energy, but that of the next charge with a weakly bound carrier added.", "The remaining notes are on the crystal's structure and ground state.", "At its size, the gap in r²SCAN is typically 20 to 40% too narrow, by our tests, and can be under half the real one."]}, "run_times": {"this_property": ["Our DFT code, r²SCAN single point (20 atoms, 36 k-points): 5 s on 4 vCPUs (Intel Xeon 6975P-C).", "Our DFT code, HSE06 single point with band energies (20 atoms, 100 k-points, bands at 2 k-points): 1.9 min on 16 vCPUs (AMD EPYC).", "Our DFT code, r²SCAN single point with band energies (20 atoms, 100 k-points, bands at 4 k-points): 6 s on 4 vCPUs (AMD EPYC).", "Our DFT code, r²SCAN DFPT Γ-point phonons, permittivity and Born charges with their ground state (20 atoms, 5×5×5 k-mesh, 5×5×5 k-mesh for the density and further k-points of its own for the field's response): 3.2 min on 4 vCPUs (Intel Xeon Platinum 8488C).", "pydefect, finite-size charge corrections, 13 runs: 2 to 3 s each on 4 vCPUs (AMD EPYC), summing to 27 s.", "Its runs, timed or not, include those on the perfect crystal, and any on an element, but not those behind its hull of competing phases."]}}